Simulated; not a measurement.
{"formula": "BaYBO4", "space_group": "P2_1/m", "property": "band gap", "method": {"name": "HSE06, without phonons or spin–orbit coupling, but for the values that name the coupling", "program": "dft"}, "notes": ["HSE06's band edges were sought on its k-mesh, at points where the ground state's bands lie at or near their edges, and where its own levels pointed to a narrower gap. So a place that symmetry doesn't fix is usually taken from those bands, and is only rough.", "Coordinates of k are in the reciprocal axes of the conventional cell."], "values": {"band_gap_eV": 6.21, "gap_type": "indirect", "valence_top_at": "near k = (0.19, 0, −0.48)", "conduction_bottom_at": "near k = (0.35, 0, −0.03)", "least_direct_gap_eV": 6.28, "least_direct_gap_at": "near k = (0.28, 0, −0.03)", "band_gap_with_spin_orbit_eV": 6.21}, "structure": {"cell": {"a": 4.941, "b": 5.362, "c": 7.283, "beta": 111.33}, "sites": [["Ba", "2e", 0.1776, 0.25, 0.4135], ["Y", "2e", 0.2852, 0.25, 0.9679], ["B", "2e", 0.6924, 0.25, 0.8119], ["O", "2e", 0.8685, 0.25, 0.0298], ["O", "2e", 0.8755, 0.25, 0.692], ["O", "4f", 0.4983, 0.5246, 0.2242]], "relaxed_in": "r²SCAN", "starting_structure": "a calculated one from the Alexandria database"}, "ground_state": {"method": "r²SCAN", "program": "dft", "energy_above_hull_meV_per_atom": 66, "band_gap_eV": 5.16, "magnetic_order": "none"}, "notes_on_the_results": {"notes": ["Spin–orbit coupling doesn't change the gap in r²SCAN on this structure, and so is taken not to change HSE06's."], "on_the_method": {"known_error": "In our tests on 19 crystals other than halides to which it gave over 6 eV, HSE06 missed the measured gap, mostly an edge of absorption, by 0.65 eV on average, and was usually too narrow."}}, "run_times": {"this_property": ["HSE06 single point with band energies (14 atoms, 30 k-points, bands at 9 k-points): 12 s on 16 vCPUs (AMD EPYC).", "r²SCAN+SOC single point with band energies (14 atoms, 60 k-points, with a search for the band edges over many further k-points): 17 s on 16 vCPUs (AMD EPYC).", "Together these used 7.7 vCPU-minutes.", "Of these, the runs added for a study of the band edges with spin–orbit coupling (methods run: r²SCAN+SOC) used 4.5 vCPU-minutes.", "A calculation may also rest on runs that weren't added for it."]}}